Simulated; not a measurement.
{"formula": "ZrPtPb", "space_group": "F-43m", "property": "refractive index and optical absorption", "method": {"name": "r²SCAN by independent particles, moved to HSE06's gap, without excitons, local fields, phonons or spin–orbit coupling", "program": "dft", "known_error": "In our tests on 54 crystals with direct gaps over 1.2 eV, it missed the refractive index measured below the gap by 3% on average, while Abbe numbers were about a quarter too high, and absorption near the edge was often only half the measured."}, "notes": ["The onsets share the error of HSE06's gap. In our tests on nine compounds of Pd, Pt or Ir without moments, none an oxide, fluoride or chloride, HSE06 missed the measured gap by 0.3 eV on average, either way.", "The remaining notes are on the crystal's structure and ground state.", "In an intermetallic compound, boride, carbide or silicide of a transition metal, the gap in r²SCAN can be too wide as well as too narrow.", "With spin–orbit coupling a gap in r²SCAN is usually too narrow, so it needn't be nearer the real one than the gap without."], "caution": "Some of these results are doubtful; see the notes after them.", "structure": {"cell": {"a": 6.464}, "sites": [["Zr", "4a", 0, 0, 0], ["Pt", "4c", 0.25, 0.25, 0.25], ["Pb", "4b", 0.5, 0.5, 0.5]], "relaxed_in": "r²SCAN", "starting_structure": "a calculated one from the Alexandria database"}, "values": {"refractive_index_at_long_wavelengths": 4.09, "electronic_permittivity": 16.7, "refractive_index_at_589_nm": 5.72, "abbe_number": null, "onset_of_direct_absorption_at_1_per_μm_eV": 2.05, "onset_above_band_gap_eV": 0.95, "onset_of_direct_absorption_at_10_per_μm_eV": 2.2, "direct_absorption_at_589_nm_per_μm": 3.2, "efficiency_of_an_ideal_solar_cell_0.5_μm_thick_by_direct_absorption_percent": 9.6}, "ground_state": {"method": "r²SCAN", "program": "dft", "energy_above_hull_meV_per_atom": 0, "magnetic_order": "none"}, "notes_on_the_results": {"notes": ["Every transition is moved up by 0.35 eV, which makes the least direct gap 2.04 eV, as in HSE06. The band gap in HSE06 is 1.10 eV, and without phonons nothing is absorbed between the two.", "The transition across r²SCAN's least direct gap, at Γ, is allowed: its Kane energy 2|p|²/m is 7.64 eV, as a mean over polarisations. That is summed over the 3 transitions within about 0.03 eV of the lowest.", "Up to 9 eV, the mean ε₂, smoothed by 0.1 eV, has peaks of 39 at 2.8 eV, 11 at 5.3 eV and 13 at 6.1 eV.", "Light of 589 nm lies above the direct gap, so the index there is the real part of a complex one, which we haven't tested and which can change fast with the wavelength. The index rises by 1.2957 from 656 to 486 nm, for an Abbe number of 3.7, which doesn't count, since the crystal absorbs at or near those wavelengths.", "Sunlight (AM1.5G) offers 44.2 mA/cm² above the band gap of 1.10 eV, of which a film 500 nm thick on a mirror, with no reflection at its front, absorbs 13.4 by direct transitions. With only the radiative loss of a perfect absorber with that gap, a film's efficiency would be 9.6%. With so indirect a gap a real film also absorbs with a phonon's help, as silicon does, and could be far more efficient.", "Spin–orbit coupling, which is left out, narrows the least direct gap by 0.07 eV, and may move the onsets by as much."]}, "run_times": {"this_property": ["HSE06 single point (3 atoms, 6×6×6 k-mesh): 10 s on 16 vCPUs (Intel Xeon).", "r²SCAN single point with independent-particle optics (3 atoms, 8×8×8 k-mesh, 46 bands, k·p interpolation between the k-points): 11 s on 4 vCPUs (AMD EPYC).", "r²SCAN single point with independent-particle optics (3 atoms, 8×8×8 k-mesh, 1 k-point for the optics, 16 empty bands): 4 s on 4 vCPUs (AMD EPYC).", "Together these used 3.7 vCPU-minutes."]}}